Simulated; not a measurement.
{"formula": "BaIrIn4", "space_group": "Pmma", "property": "Raman spectrum", "method": {"name": "harmonic modes at Γ, from force constants by perturbation theory in r²SCAN", "program": "The DFT code, with our own scripts for the modes and their symmetries", "known_error": "In our tests on 8 metals, half of 23 measured Raman lines were met within 2.1%, but three were 13 to 15% off."}, "notes": ["The lines' areas aren't calculated.", "The k-points can move a metal's low modes far: in our tests a denser mesh raised one by half in one metal, and made a large imaginary one real in another.", "The values leave out spin–orbit coupling."], "caution": "Some of these results are doubtful; see the notes after them.", "values": {"lines_allowed_by_symmetry": 15, "strongest_line_cm-1": null, "strongest_line_percent_of_area": null, "strongest_line_efficiency_1e-9_per_cm_per_sr": null, "total_efficiency_1e-9_per_cm_per_sr": null, "lines": [{"frequency_cm-1": 56, "symmetry": "Ag", "kinetic_energy_and_motion": "In 58%, Ba 31%"}, {"frequency_cm-1": 58, "symmetry": "B2g", "kinetic_energy_and_motion": "Ba 60%, In 39%"}, {"frequency_cm-1": 65, "symmetry": "B3g", "kinetic_energy_and_motion": "Ir 60%, In 36%"}, {"frequency_cm-1": 73, "symmetry": "B2g", "kinetic_energy_and_motion": "In 99%"}, {"frequency_cm-1": 80, "symmetry": "B3g", "kinetic_energy_and_motion": "Ba 79%, In 20%"}, {"frequency_cm-1": 97, "symmetry": "Ag", "kinetic_energy_and_motion": "In 52%, Ir 28%, Ba 21%"}, {"frequency_cm-1": 99, "symmetry": "B2g", "kinetic_energy_and_motion": "In 63%, Ba 29%"}, {"frequency_cm-1": 103, "symmetry": "B1g", "kinetic_energy_and_motion": "In 100%"}, {"frequency_cm-1": 110, "symmetry": "B2g", "kinetic_energy_and_motion": "In 79%"}, {"frequency_cm-1": 110, "symmetry": "Ag", "kinetic_energy_and_motion": "In 61%, Ba 24%, Ir 15%"}, {"frequency_cm-1": 112, "symmetry": "B3g", "kinetic_energy_and_motion": "In 79%, Ba 16%"}, {"frequency_cm-1": 119, "symmetry": "Ag", "kinetic_energy_and_motion": "Ir 46%, In 40%"}, {"frequency_cm-1": 136, "symmetry": "B3g", "kinetic_energy_and_motion": "In 65%, Ir 34%"}, {"frequency_cm-1": 140, "symmetry": "Ag", "kinetic_energy_and_motion": "In 89%"}, {"frequency_cm-1": 143, "symmetry": "B2g", "kinetic_energy_and_motion": "Ir 76%, In 20%"}], "optical_modes_by_where_symmetry_allows_them": {"Raman": "5Ag + B1g + 5B2g + 4B3g", "infrared": "6B1u + 4B2u + 6B3u", "neither Raman nor infrared": "2Au"}}, "structure": {"cell": {"a": 8.705, "b": 4.416, "c": 8.006}, "sites": [["Ba", "2e", 0.25, 0, 0.395], ["Ir", "2e", 0.25, 0, 0.8191], ["In", "2a", 0, 0, 0], ["In", "2f", 0.25, 0.5, 0.0567], ["In", "4j", 0.0695, 0.5, 0.7055]], "relaxed_in": "r²SCAN", "starting_structure": "a measured one from the Crystallography Open Database"}, "ground_state": {"method": "r²SCAN", "program": "dft", "energy_above_hull_meV_per_atom": 2, "magnetic_order": "none"}, "notes_on_the_results": {"notes": ["In r²SCAN the crystal has no gap, so any laser would be in resonance.", "A separate calculation of its harmonic spectrum, by frozen waves, found no imaginary mode at its own wavevectors."]}, "run_times": {"this_property": ["r²SCAN DFPT Γ-point phonons with their ground state (12 atoms, 300 k-points): 24 min on 16 vCPUs (AMD EPYC)."]}}